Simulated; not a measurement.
{"formula": "Zr2Tc", "space_group": "Cmcm", "property": "relaxed structure and formation energy", "method": {"name": "r²SCAN", "program": "dft", "known_error": "On alloys and other crystals with few anions or none in our tests, it missed measured formation enthalpies by 0.05 eV per atom and volumes by 1.5% on average. Its competing phases and elements may have used any of our builds. Put on one zero, their energies agreed within 0.13 meV per atom in nine of ten, but about one magnetic run in fifty ended in another state."}, "notes": ["A learned potential took the relaxation's first steps, and DFT finished it. No distortion of lower symmetry was looked for, except any that an order of spins or orbitals brings, so the crystal may be unstable against one.", "The hull is built from a list of measured and predicted phases of these elements, in the same method. Most of those were relaxed by a learned potential and then loosely by DFT, which in a few left the potential's cell as it was.", "In our tests the cohesive energies of 22 transition metals missed by 0.4 eV per atom on average, and a compound carries its elements' errors in proportion.", "The density takes Tc's mass number as 98.", "The states at the Fermi level are averaged over about 0.1 eV.", "A label such as Zr1 counts that element's sites, in the structure's order.", "The formation energy is relative to ω-Zr (lower in r²SCAN than its usual form) and hcp Tc.", "Technetium has no stable isotope, so this crystal is radioactive."], "values": {"formation_energy_eV_per_atom": -0.308, "energy_above_hull_meV_per_atom": 0, "cohesive_energy_eV_per_atom": 6.19, "band_gap_eV": 0.0, "states_at_fermi_level_per_eV_per_atom": 0.67, "unenhanced_sommerfeld_coefficient_mJ_per_K2_per_mol_of_atoms": 1.58, "density_g_per_cm3": 7.91, "volume_Å3_per_atom": 19.61, "magnetic_order": "none", "dimensions_of_bonding": 3, "is_polar": false, "nearest_neighbours_Å": {"Zr–Tc": 2.7}, "neighbours": {"Zr1": "6 Tc (2 at 2.78 and 4 at 2.95 Å) and 8 Zr at 3.26 to 3.34 Å", "Zr2": "2 Tc at 2.70 Å (76° apart) and 10 Zr at 3.04 to 3.34 Å", "Tc": "8 Zr (2 at 2.70, 2 at 2.78 and 4 at 2.95 Å)"}, "shortest_distances_of_other_pairs_Å": {"Tc–Tc": 3.33}, "lowest_mixture_of_other_formulas": [{"formula": "Zr5Tc3", "space_group": "P4/mmm", "share_of_atoms": 0.762, "formation_energy_eV_per_atom": -0.333, "structure_is_from": "Alexandria"}, {"formula": "Zr4Tc", "space_group": "I4/m", "share_of_atoms": 0.238, "formation_energy_eV_per_atom": -0.199, "structure_is_from": "Alexandria"}], "energy_above_that_mixture_meV_per_atom": -7}, "structure": {"cell": {"a": 3.344, "b": 14.447, "c": 4.871}, "sites": [["Zr", "4c", 0, 0.0749, 0.25], ["Zr", "4c", 0, 0.7744, 0.25], ["Tc", "4c", 0, 0.4214, 0.25]], "relaxed_in": "r²SCAN", "before_relaxation": {"source": "a calculated one from the Open Quantum Materials Database", "space_group": "Cmcm", "cell": {"a": 3.342, "b": 14.436, "c": 4.877}, "sites": [["Zr", "4c", 0, 0.0755, 0.25], ["Zr", "4c", 0, 0.772, 0.25], ["Tc", "4c", 0, 0.4208, 0.25]]}}, "notes_on_the_results": {"notes": ["Another structure of this formula, one built by analogy with a form of U₂Tc, in space group I4/mmm, lies 19 meV per atom above the crystal.", "The relaxed crystal is itself among the listed phases, one from OQMD.", "No lower state came from starting with parallel spins."]}, "run_times": {"relaxation_and_ground_state": ["The learned potential PET-MAD, first guess at the structure, which DFT may not use (6 atoms): 8 s on 4 vCPUs (AMD EPYC).", "r²SCAN single point, 5 runs (6 atoms): from 5 s (288 k-points, light settings) to 14 s (750 k-points) on 4 vCPUs, summing to 51 s.", "r²SCAN relaxation, 2 runs (6 atoms): 10 s (360 k-points, 6 steps) and 19 s (750 k-points, 5 steps) on 4 vCPUs (AMD EPYC 9R45).", "r²SCAN single point with band energies (6 atoms, 360 k-points, bands at 319 k-points): 12 s on 4 vCPUs (AMD EPYC 9R45).", "Together these used 6.7 vCPU-minutes."]}}